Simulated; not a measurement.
{"formula": "IrAuSn4", "space_group": "P4/mmm", "property": "orbital make-up of the electronic states", "method": {"name": "r²SCAN, with Löwdin's projections of the states", "program": "our DFT code", "known_error": "In our tests on 61 crystals, our DFT code and VASP agreed within 0.05 eV on a centre and 1 point on a share nine times in ten, but another choice of orbitals often changes a share by 10 to 60% of itself, and typically moves a centre by 0.1 eV, or by 0.3 for an early metal's d and 0.7 for a metal's p."}, "notes": ["Our DFT code projects the states on free atoms' orbitals, made orthogonal by Löwdin's method, and our own script averages over energy, so counts and shares are approximate.", "A shell's centre is the mean energy of the middle 80% of its filled states, over all its element's atoms, and its marks are the means around their 10% and 90% points. Its count includes its share of the bonds, so a formally empty shell has one too.", "Energies are from the Fermi level, and states are counted down to −12 eV, or −17 for Sn 5s and Sn 5p. A shell may have gaps between its marks, so its centre is a mean and needn't be a level. Weight in a distant band can pull a mark far out, and the centre too.", "Densities of states are of both spins, and are converged to about 5%, except beside narrow peaks and in dips. Those at the Fermi level are averaged over about 0.1 eV, so beside a steep edge they take in its tail.", "The rest of the states lies in shells that aren't named, such as most elements' outer s, or in no orbital, as between the atoms. Most metals' empty p shells aren't projected on, so their neighbours' counts and shares take in part of that weight.", "These states are calculated without spin–orbit coupling, which would split Au 5d, Ir 5d and Sn 5p.", "The remaining notes are on the crystal's structure and ground state.", "r²SCAN puts grey tin, the reference for Sn, about 0.1 eV per atom too far below white tin, the metal (against the real difference in Mehl et al., arXiv:2010.07168). So a metal's formation energy can be about 0.1 eV too high for each Sn atom, as our fit to measured intermetallics also finds, with a wide scatter. That changes its energy above the hull only where elemental Sn is a competing phase."], "structure": {"cell": {"a": 4.603, "c": 6.552}, "sites": [["Ir", "1a", 0, 0, 0], ["Au", "1d", 0.5, 0.5, 0.5], ["Sn", "4i", 0, 0.5, 0.2382]], "relaxed_in": "r²SCAN", "starting_structure": "a calculated one from the Alexandria database"}, "values": {"filled_shells": {"Ir 5d": {"electrons_per_atom": 8.2, "centre_eV": -3.03, "lower_mark_eV": -5.2, "upper_mark_eV": -1.4}, "Au 5d": {"electrons_per_atom": 9.6, "centre_eV": -5.67, "lower_mark_eV": -7.0, "upper_mark_eV": -4.2}, "Sn 5s": {"electrons_per_atom": 1.5, "centre_eV": -7.63, "lower_mark_eV": -10.5, "upper_mark_eV": -2.1}, "Sn 5p": {"electrons_per_atom": 2.5, "centre_eV": -4.01, "lower_mark_eV": -8.4, "upper_mark_eV": -0.9}}, "states_at_the_fermi_level_per_eV_per_atom": 0.35, "mean_states_per_eV_per_atom_in_ranges_from_the_fermi_level": {"−1.5 to 0 eV": 0.39, "−0.3 to 0 eV": 0.32, "0 to 0.3 eV": 0.37, "0 to 1.5 eV": 0.42}, "shares_at_the_fermi_level_percent": {"Sn 5p": 48, "Sn 5s": 21, "Ir 5d": 19, "Au 5d": 5, "the rest": 6}, "states_at_the_fermi_level_per_eV_per_atom_of_its_element": {"Ir 5d": 0.41, "Au 5d": 0.11, "Sn 5s": 0.11, "Sn 5p": 0.25}}, "ground_state": {"method": "r²SCAN", "program": "our DFT code", "energy_above_hull_meV_per_atom": 27, "magnetic_order": "none"}, "notes_on_the_results": {"notes": ["Within 1.5 eV of the Fermi level the density of states, per eV and atom and averaged over about 0.1 eV, is highest (0.60) at +0.60 eV. It stays above half of that from −0.28 to +1.38 eV. Within 1.5 eV of the Fermi level it is lowest (0.26) at the upper end of that range."]}, "run_times": {"this_property": ["Our DFT code, r²SCAN single point with density of states (6 atoms, 384 k-points, 1,960-point k-mesh for the density of states): 30 s on 4 vCPUs (AMD EPYC)."]}}